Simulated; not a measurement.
{"formula": "Ba2Sc2O5", "space_group": "C2/c", "property": "spin–orbit splittings at the band edges", "method": {"name": "r²SCAN with spin–orbit coupling", "program": "dft", "known_error": "In our tests on 11 semiconductors with no atom heavier than tellurium, r²SCAN's split-off energies were typically 5% under the measured ones (in Carrier and Wei, arXiv:cond-mat/0403409), while its gaps are usually too narrow, and its spin splittings have had only one test against measurement (Sakano et al., arXiv:1205.3005)."}, "notes": ["The bands, and so the gap, were made self-consistent with spin–orbit coupling, with no atom moved.", "The crystal has an inversion, which with time reversal keeps every level twofold, so no band's spins are split.", "Coordinates of k are in the reciprocal axes of the conventional cell.", "The remaining notes are on the crystal's structure and ground state.", "The gap in r²SCAN is typically 20 to 30% too narrow, by our tests."], "caution": "The crystal's structure or ground state is in some doubt; see the notes after the results.", "values": {"r²SCAN_gap_without_the_coupling_eV": 3.85, "r²SCAN_gap_with_the_coupling_eV": 3.85, "valence_top_at": "near k = (0, 0.67, 0)", "conduction_bottom_at": "Γ", "valence_spin_splitting_meV": 0, "valence_spin_splitting_coefficient_α_eV_Å": 0, "conduction_spin_splitting_meV": 0, "conduction_spin_splitting_coefficient_α_eV_Å": 0}, "structure": {"cell": {"a": 9.441, "b": 8.231, "c": 8.165, "beta": 91.52}, "sites": [["Ba", "8f", 0.2419, 0.4498, 0.3106], ["Sc", "8f", 0.0325, 0.2365, 0.0173], ["O", "4a", 0, 0, 0], ["O", "4c", 0.25, 0.25, 0], ["O", "4e", 0, 0.2841, 0.25], ["O", "8f", 0.1217, 0.3466, 0.5947]], "relaxed_in": "r²SCAN", "starting_structure": "a calculated one from the Materials Project"}, "ground_state": {"method": "r²SCAN", "program": "dft", "energy_above_hull_meV_per_atom": 145, "magnetic_order": "none"}, "notes_on_the_results": {"notes": ["Without the coupling, neither edge is a threefold level that lies clear of the other bands, so no split-off energy is given.", "The remaining notes are on the crystal's structure and ground state.", "Another structure of this formula, one from the Materials Project in space group Pbam, lies 127 meV per atom below the crystal."]}, "run_times": {"this_property": ["r²SCAN+SOC single point with band energies (18 atoms, 32 k-points, with a search for the band edges over many further k-points): 24 s on 16 vCPUs (AMD EPYC)."]}}